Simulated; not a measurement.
{"reaction": "SiEtF3 → SiHF3 + C2H4", "what": "β-Hydride elimination from Et in ethyltrifluorosilane, in the gas", "ligands": {"Et": "ethyl"}, "about": "Each species is calculated as one uncharged molecule in vacuum, in its lowest form found, whatever its form in a real solid, liquid or vapour. Molecules are chosen to fill series, and some have never been made.", "series": ["β-Hydride elimination from X in SiF3X, in the gas", "β-Hydride elimination from Et in SiEtZ3, in the gas"], "method": {"program": "The DFT code, in Gaussian basis sets, with all electrons and scalar relativity (X2C).", "structures": "Shapes, conformers and spins were searched with the learned potential OrbMol-v2. The lowest few of each spin were then relaxed in PBE0-D3(BJ), which also gave the harmonic vibrations. That used x2c-TZVPPall on C and H, and the energies' basis on other atoms.", "energies": "Single points on those structures, each with a search for lower electronic states, in x2c-TZVPPall (quadruple zeta from K on) with added diffuse functions, and with no counterpoise correction. Open shells are unrestricted, and so is a singlet where that lowers it. Each species has the spin that is lowest in ωB97M-V, which is the main method. ωB97M(2) is a double hybrid.", "CCSD(T)": "On restricted Hartree–Fock orbitals, in x2c-TZVPPall, plus MP2's change on going to x2c-QZVPPall with added diffuse functions. Hf to Hg instead have cc-pwCVTZ-PP and cc-pwCVQZ-PP, with core potentials. The valence is correlated, with any shells just under it, and the rest is frozen. It isn't extrapolated to a complete basis.", "thermal_terms": "An ideal gas at 1 bar, of rigid rotors with PBE0-D3(BJ)'s unscaled harmonic vibrations. The entropy of modes under about 100 cm⁻¹ is damped by Grimme's formula. Only one conformer counts, so entropies and free energies of floppy molecules are rough. All the methods share these terms, and the spin–orbit shift.", "charges_and_bond_orders": "Intrinsic charges and spin populations come from the DFT code's own form of intrinsic atomic orbitals, and bond orders are Wiberg–Mayer indices in similar orbitals.", "spin_orbit_coupling": "Only degenerate radicals' first-order lowering is counted, from their PBE0 orbitals, or for a free atom from the DFT code's built-in PBE atom."}, "check_against_measurements": "This kind of step is unchecked, as the check had no such case. On 16 measured enthalpies of reductive elimination (of H2, CH4, SiH4 or a halogen, mostly from groups 13 and 14), ωB97M-V is off by a mean of 11 kJ/mol (3.7%), and passes the marks that were set beforehand.", "check_of_the_search": "Of 139 random reactions that were searched again, with 2.5 times the effort and other random starts, 0 of 263 species and 2 of 32 saddles came out over 4 kJ/mol lower. The largest fall in a barrier was 41 kJ/mol (13%). The reaction enthalpies moved by a mean of 0.1 kJ/mol (0.04%). That leaves out 1 whose repeat hadn't ended.", "products_less_reactants": {"enthalpy_at_298_K_kJ_per_mol": {"ωB97M-V": 145.6, "PBE0-D3(BJ)": 158.8, "r²SCAN-D4": 151.5, "ωB97M(2)": 143.8, "CCSD(T)": 136.6}, "agreement": "The 5 values agree on its sign. They span 22 kJ/mol, or 15% of ωB97M-V's.", "its_parts_kJ_per_mol": {"ωB97M-V electronic energy": 159.9, "spin–orbit shift": 0.0, "PBE0-D3(BJ) zero-point energy": -16.4, "heating to 298 K": 2.0}, "PBE0-D3(BJ)_entropy_at_298_K_J_per_mol_K": 144, "ωB97M-V_Gibbs_energy_at_1_bar_kJ_per_mol": {"298 K": 103, "500 K": 73, "700 K": 43}, "D3(BJ)_dispersion's_part_of_PBE0's_value_kJ_per_mol": 7.8}, "barrier": {"path": "One step, in the reactant's spin, in which a hydrogen moves from the ligand's β carbon to the centre, through a four-membered ring. No other mechanism was searched, and one may be faster.", "search": "It's the lowest found in 16 tries with the learned potential OrbMol-v2, refined in PBE0-D3(BJ). It was followed downhill to both sides in PBE0-D3(BJ) too.", "check_against_measurements": "This reaction counts as unchecked, as the check had too few cases like it. A check on 9 measured activation energies (of β-hydride elimination from alkyls of B, Al and Ga, and of the decay of SiH4, Si2H6 and GeH4) missed its marks, as only 5 gave a saddle in PBE0. With ωB97M-V added for such saddles, 9 of the same cases give one, and ωB97M-V is off by a mean of 10 kJ/mol (6.3%), and most on Si2H6, whose saddle lies under its products. Its changes between like molecules are 83% off, and too few are clear for a verdict.", "from_the_separate_reactants_to_the_saddle_without_tunnelling": {"enthalpy_at_298_K_kJ_per_mol": {"ωB97M-V": 355.7, "PBE0-D3(BJ)": 349.3, "r²SCAN-D4": 339.1, "ωB97M(2)": 364.3, "CCSD(T)": 366.2}, "agreement": "The 5 values agree on its sign. They span 27 kJ/mol, or 8% of ωB97M-V's.", "its_parts_kJ_per_mol": {"ωB97M-V electronic energy": 367.7, "spin–orbit shift": 0.0, "PBE0-D3(BJ) zero-point energy": -10.2, "heating to 298 K": -1.8}, "PBE0-D3(BJ)_entropy_at_298_K_J_per_mol_K": -12, "ωB97M-V_Gibbs_energy_at_1_bar_kJ_per_mol": {"298 K": 359, "500 K": 362, "700 K": 364}, "D3(BJ)_dispersion's_part_of_PBE0's_value_kJ_per_mol": -1.1}, "saddle_in_PBE0-D3(BJ)": {"imaginary_wavenumber_cm⁻¹": 570, "breaking": [{"bond": "C–H", "length_Å": 1.791, "order": 0.17}, {"bond": "Si–C", "length_Å": 2.125, "order": 0.37}], "forming": [{"bond": "Si–H", "length_Å": 1.565, "order": 0.54}], "moving_hydrogen's_intrinsic_charge_e": -0.19, "centre's_intrinsic_charge_e": 1.81, "atoms_Å": "Si 0.000 0.000 0.000; C 0.790 -0.719 -1.972; C 0.539 -1.745 -1.086; H 0.398 0.868 -1.241; H 0.075 -0.447 -2.738; H 1.788 -0.316 -2.100; H -0.390 -2.297 -1.137; H 1.339 -2.165 -0.492; F -1.502 0.519 -0.195; F -0.368 -1.031 1.194; F 1.180 0.722 0.807"}}, "rates": {"method": "Transition-state theory for this one path, with no tunnelling or recrossing. It's capped where the step or its reverse would outrun the collisions of hard spheres 5 Å across. It's the forward rate alone, in the high-pressure limit, so a small molecule at a reactor's pressure can be far slower, and a surface far faster. The rates aren't checked against measurements, and an error of 10 kJ/mol changes one 8-fold at 300 °C. The methods share their entropies, whose error can be tenfold too, and isn't in the spread.", "200 °C": {"log10_of_the_rate_per_s": {"ωB97M-V": -26.9, "PBE0-D3(BJ)": -26.2, "r²SCAN-D4": -25.1, "ωB97M(2)": -27.8, "CCSD(T)": -28.0}, "spread_across_methods_in_powers_of_ten": 3.0, "in_ωB97M-V": {"set_by": "the saddle", "ΔH_kJ_per_mol": 355, "log10_of_the_prefactor_of_exp(−ΔH/RT)_per_s": 12.3}}, "300 °C": {"log10_of_the_rate_per_s": {"ωB97M-V": -20.0, "PBE0-D3(BJ)": -19.4, "r²SCAN-D4": -18.4, "ωB97M(2)": -20.7, "CCSD(T)": -20.9}, "spread_across_methods_in_powers_of_ten": 2.5, "in_ωB97M-V": {"set_by": "the saddle", "ΔH_kJ_per_mol": 355, "log10_of_the_prefactor_of_exp(−ΔH/RT)_per_s": 12.4}}, "400 °C": {"log10_of_the_rate_per_s": {"ωB97M-V": -15.1, "PBE0-D3(BJ)": -14.6, "r²SCAN-D4": -13.8, "ωB97M(2)": -15.7, "CCSD(T)": -15.9}, "spread_across_methods_in_powers_of_ten": 2.1, "in_ωB97M-V": {"set_by": "the saddle", "ΔH_kJ_per_mol": 354, "log10_of_the_prefactor_of_exp(−ΔH/RT)_per_s": 12.4}}}, "species": [{"species": "SiEtF3", "name": "ethyltrifluorosilane", "formula": "C2H5F3Si", "spin": "singlet", "starts_relaxed": {"by the learned potential": 16, "by DFT, until clearly higher": 1}, "in_PBE0-D3(BJ)": {"bonds_to_the_centre": [{"ligand": "Et", "count": 1, "distances_Å": {"Si–C": 1.834}, "bond_order": 0.85, "relaxed_force_constant_N_per_m": 323, "ligand's_intrinsic_charge_e": -0.28}, {"ligand": "F", "count": 3, "distances_Å": {"Si–F": 1.58}, "bond_order": 0.68, "relaxed_force_constant_N_per_m": 563, "ligand's_intrinsic_charge_e": -0.55}], "angles_degrees": {"C–Si–F": [112], "F–Si–F": [107]}, "centre's_charge_e": {"intrinsic": 1.93, "Bader": 3.2}, "dipole_moment_D": 2.58, "highest_filled_level_eV": -9.52, "orbital_gap_eV": 9.19, "zero_point_energy_kJ_per_mol": 197.6, "entropy_at_298_K_J_per_mol_K": 353, "strongest_harmonic_infrared_bands_[cm⁻¹,km/mol]": [[412, 43], [883, 191], [941, 106], [956, 140], [1000, 140]], "atoms_Å": "Si 0.000 0.000 0.000; C 0.778 -0.194 -2.704; C 0.362 -1.016 -1.483; H -0.006 0.505 -2.999; H 0.982 -0.842 -3.557; H 1.680 0.386 -2.506; H -0.529 -1.613 -1.702; H 1.144 -1.732 -1.212; F -1.175 1.024 -0.263; F -0.425 -0.887 1.236; F 1.254 0.851 0.448"}}, {"species": "SiHF3", "name": "trifluorosilane", "formula": "HF3Si", "spin": "singlet", "starts_relaxed": {"by the learned potential": 16, "by DFT, until clearly higher": 3}, "in_PBE0-D3(BJ)": {"bonds_to_the_centre": [{"ligand": "H", "count": 1, "distances_Å": {"Si–H": 1.46}, "bond_order": 0.88, "relaxed_force_constant_N_per_m": 318, "ligand's_intrinsic_charge_e": -0.18}, {"ligand": "F", "count": 3, "distances_Å": {"Si–F": 1.573}, "bond_order": 0.69, "relaxed_force_constant_N_per_m": 591, "ligand's_intrinsic_charge_e": -0.55}], "angles_degrees": {"F–Si–F": [108], "F–Si–H": [111]}, "centre's_charge_e": {"intrinsic": 1.83, "Bader": 3.2}, "dipole_moment_D": 1.34, "highest_filled_level_eV": -11.26, "orbital_gap_eV": 11.25, "zero_point_energy_kJ_per_mol": 47.0, "entropy_at_298_K_J_per_mol_K": 278, "strongest_harmonic_infrared_bands_[cm⁻¹,km/mol]": [[414, 66], [828, 40], [849, 79], [992, 492], [2356, 57]], "atoms_Å": "Si 0.000 0.000 0.000; H 1.068 -0.788 -0.609; F 0.428 1.508 0.130; F -0.339 -0.542 1.437; F -1.306 -0.068 -0.873"}}, {"species": "C2H4", "name": "ethylene", "formula": "C2H4", "smiles": "C=C", "spin": "singlet"}], "run_times": ["search over shapes, conformers and spins, with the learned potential OrbMol-v2, 3 runs (5 to 11 atoms): 10 to 18 s each on 4 vCPUs (AMD EPYC).", "PBE0-D3(BJ) relaxations and vibrations, in the DFT code, 3 runs (5 to 11 atoms): 10 to 70 s each on 4 vCPUs (AMD EPYC).", "single points in four functionals, with PBE0's charges and bond orders, in the DFT code, 4 runs (5 to 11 atoms): 15 to 76 s each on 4 vCPUs (AMD EPYC).", "CCSD(T) in a triple-zeta basis, and MP2 in a quadruple-zeta one, in the DFT code, 2 runs (11 atoms): 36 to 43 s each on 16 vCPUs (AMD EPYC).", "CCSD(T) in a triple-zeta basis, and MP2 in a quadruple-zeta one, in the DFT code, 2 runs (5 to 6 atoms): 5 to 9 s each on 4 vCPUs (AMD EPYC).", "search for the saddle point, with the learned potential OrbMol-v2 (11 atoms): 134 s on 4 vCPUs (AMD EPYC).", "PBE0-D3(BJ) saddle search and vibrations, in the DFT code (11 atoms): 185 s on 4 vCPUs (AMD EPYC)."]}